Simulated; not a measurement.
{"formula": "Ta3Mn7FeAl", "space_group": "P3m1", "property": "relaxed structure and formation energy", "method": {"name": "r²SCAN", "program": "dft", "known_error": "On magnetic metals in our tests, it missed measured formation enthalpies by 0.08 eV per atom and volumes by 2% on average. Its competing phases and elements may have used any of our builds. Put on one zero, their energies agreed within 0.13 meV per atom in nine of ten, but about one magnetic run in fifty ended in another state."}, "notes": ["A learned potential took the relaxation's first steps, and DFT finished it. No distortion of lower symmetry was looked for, except any that an order of spins or orbitals brings, so the crystal may be unstable against one.", "The values with spin–orbit coupling rest on a further run, with no atom moved and the spins started along c. All the others leave it out.", "The hull is built from a list of measured and predicted phases of these elements, in the same method. Most of those were relaxed by a learned potential and then loosely by DFT, which in a few left the potential's cell as it was.", "In our tests the cohesive energies of 22 transition metals missed by 0.4 eV per atom on average, and a compound carries its elements' errors in proportion.", "The states at the Fermi level are averaged over about 0.1 eV.", "A label such as Ta1 counts that element's sites, in the structure's order.", "Our list of phases has no other structure of this formula, so none was compared.", "r²SCAN puts the magnetic metals Cr, Fe and Co too low in energy beside many of their compounds, so one that has been made can seem unstable, most of all where that element is among its competing phases. In our tests, the formation energies of CoSb, Co₂P, Zr₂Co, HfCo₂, FeGe, FeSi and Cr₃Si lay about 0.1 to 0.2 eV per atom above measured ones, but those of Pt's alloys with Cr or Fe (CrPt₃, FePt, FePt₃ and Fe₃Pt) lay about as far below.", "A non-collinear magnetic order, of which none was calculated, may be lower.", "r²SCAN can give a metal moments that are too large, or that the real one lacks, and can choose the wrong order."], "caution": "Some of these results are doubtful; see the notes after them.", "values": {"formation_energy_eV_per_atom": -0.08, "energy_above_hull_meV_per_atom": 54, "cohesive_energy_eV_per_atom": 4.64, "band_gap_eV": 0.0, "states_at_fermi_level_per_eV_per_atom": 0.73, "unenhanced_sommerfeld_coefficient_mJ_per_K2_per_mol_of_atoms": 1.71, "density_g_per_cm3": 10.32, "volume_Å3_per_atom": 13.55, "magnetic_order": "antiferromagnetic", "kind_of_order_is_decided_in_this_method": true, "net_moment_μB_per_formula_unit": 0.0, "formation_energy_with_spin_orbit_eV_per_atom": -0.084, "band_gap_with_spin_orbit_eV": 0.0, "states_at_fermi_level_with_spin_orbit_per_eV_per_atom": 0.72, "dimensions_of_bonding": 3, "is_polar": true, "nearest_neighbours_Å": {"Mn–Mn": 2.36, "Mn–Fe": 2.42, "Mn–Al": 2.77, "Ta–Mn": 2.8}, "neighbours": {"Ta1": "9 Mn (6 at 2.81 and 3 at 2.87 Å), 3 Fe at 2.86 Å, 1 Ta at 2.93 Å and 3 Al at 2.99 Å", "Ta2": "12 Mn (3 at 2.82, 3 at 2.84 and 6 at 2.88 Å) and 4 Ta (1 at 2.93 and 3 at 3.01 Å)", "Ta3": "12 Mn (6 at 2.80, 3 at 2.88 and 3 at 2.96 Å), 1 Al at 2.89 Å and 3 Ta at 3.01 Å", "Mn1": "6 Mn (3 at 2.44 and 3 at 2.50 Å) and 6 Ta (3 at 2.84 and 3 at 2.88 Å) [icosahedron]", "Mn2": "5 Mn (2 at 2.36, 1 at 2.44 and 2 at 2.50 Å), 1 Fe at 2.42 Å, 1 Al at 2.77 Å and 5 Ta (2 at 2.81, 2 at 2.88 and 1 at 2.96 Å) [icosahedron]", "Mn3": "5 Mn (2 at 2.36 and 3 at 2.50 Å), 1 Fe at 2.45 Å, 4 Ta (2 at 2.80, 1 at 2.82 and 1 at 2.87 Å) and 2 Al at 2.86 Å [icosahedron]", "Fe": "6 Mn (3 at 2.42 and 3 at 2.45 Å), 3 Al at 2.85 Å and 3 Ta at 2.86 Å [icosahedron]", "Al": "9 Mn (3 at 2.77 and 6 at 2.86 Å), 3 Fe at 2.85 Å and 4 Ta (1 at 2.89 and 3 at 2.99 Å)"}, "lowest_mixture_of_other_formulas": [{"formula": "Mn", "share_of_atoms": 0.333}, {"formula": "TaMn", "space_group": "Pm-3m", "share_of_atoms": 0.25, "formation_energy_eV_per_atom": -0.131, "structure_is_by_analogy": true}, {"formula": "Ta2Mn3Al", "space_group": "P6_3/mmc", "share_of_atoms": 0.25, "formation_energy_eV_per_atom": -0.214, "structure_is_by_analogy": true}, {"formula": "Fe2TaAl", "space_group": "Fm-3m", "share_of_atoms": 0.167, "formation_energy_eV_per_atom": -0.289, "structure_is_from": "the Materials Project"}], "energy_above_that_mixture_meV_per_atom": 54}, "structure": {"cell": {"a": 4.866, "c": 7.928}, "sites": [["Ta", "1a", 0, 0, 0], ["Ta", "1a", 0, 0, 0.3698], ["Ta", "1b", "1/3", "2/3", 0.5077], ["Mn", "1c", "2/3", "1/3", 0.425], ["Mn", "3d", 0.4952, 0.5048, 0.1764], ["Mn", "3d", 0.8382, 0.1618, 0.6817], ["Fe", "1c", "2/3", "1/3", 0.9314], ["Al", "1b", "1/3", "2/3", 0.8725]], "relaxed_in": "r²SCAN", "before_relaxation": {"source": "a calculated one, made by putting other elements into a structure from the Materials Project or the Crystallography Open Database and relaxing it with the learned potential PET-OMat", "space_group": "P3m1", "cell": {"a": 4.726, "c": 7.942}, "sites": [["Ta", "1a", 0, 0, 0], ["Ta", "1a", 0, 0, 0.3748], ["Ta", "1b", "1/3", "2/3", 0.5154], ["Mn", "1c", "2/3", "1/3", 0.4353], ["Mn", "3d", 0.4931, 0.5069, 0.1893], ["Mn", "3d", 0.8377, 0.1623, 0.6927], ["Fe", "1c", "2/3", "1/3", 0.9405], ["Al", "1b", "1/3", "2/3", 0.8783]]}}, "notes_on_the_results": {"notes": ["The formation energy is relative to bcc Ta, antiferromagnetic δ-Mn (lower in r²SCAN than its usual form), ferromagnetic bcc Fe and fcc Al.", "In its magnetic order, a distortion strains the crystal by up to 1.0% and shifts atoms by up to 0.04 Å, which is averaged out in the structure that is given."]}, "run_times": {"relaxation_and_ground_state": ["The learned potential PET-OMat, first guess at the structure, which DFT may not use (12 atoms): 11 s on 4 vCPUs (AMD EPYC).", "r²SCAN single point, 4 runs (12 atoms, spin-polarised): from 62 s (75 k-points) to 2.5 min (288 k-points, light settings) on 4 vCPUs, summing to 6.8 min.", "r²SCAN single point (12 atoms, 240 k-points, spin-polarised, light settings): 1.8 min on 16 vCPUs (AMD EPYC).", "r²SCAN relaxation (12 atoms, 288 k-points, spin-polarised, 10 steps): 3.5 min on 4 vCPUs (Intel Xeon Platinum 8259CL).", "r²SCAN relaxation, 6 runs (spin-polarised): from 30 s (12 atoms, 288 k-points, 7 steps) to 90 s (12 atoms, 288 k-points, 8 steps) on 16 vCPUs (AMD EPYC), summing to 6.5 min.", "r²SCAN single point, 23 runs (12 atoms): from 14 s (243 k-points, light settings) to 53 s (240 k-points, spin-polarised, light settings) on 4 vCPUs (AMD EPYC), summing to 12 min.", "r²SCAN single point, 48 runs (spin-polarised): from 11 s (12 atoms, 243 k-points, light settings) to 1.8 min (24 atoms, 144 k-points, light settings) on 16 vCPUs (AMD EPYC), summing to 20 min.", "r²SCAN single point with band energies (24 atoms, 294 k-points, bands at 213 k-points, spin-polarised): 3.4 min on 16 vCPUs (AMD EPYC).", "r²SCAN single point with density of states (24 atoms, 72 k-points, 576-point k-mesh for the density of states, spin-polarised): 96 s on 16 vCPUs (AMD EPYC).", "r²SCAN+SOC single point with density of states (24 atoms, 72 k-points, 576-point k-mesh for the density of states): 4.2 min on 16 vCPUs (AMD EPYC).", "Together these used 12 vCPU-hours."]}}